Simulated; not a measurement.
{"formula": "LiSiBO4", "space_group": "I-4", "property": "large polarons", "method": {"name": "r²SCAN, by Fröhlich's model and Feynman's solution of it, from the band masses, the Born charges and the vibrations at Γ", "program": "dft", "known_error": "In our tests on six simple semiconductors and halides, the electrons' coupling lay within 20% of the value that follows from measurements in five (listed by Devreese, arXiv:cond-mat/0004497) and was half of it in CuCl (whose measured phonon we took from memory), and holes, edges of d or f bands and compounds of Pb, Bi or Po weren't tested."}, "notes": ["Masses are in electron masses, at the polar phonons' energy from each band edge, and α is the Fröhlich coupling. The model leaves out short-range forces, which can trap a carrier whatever its α.", "Here k is in the reciprocal vectors of the cell that is given.", "The remaining notes are on the crystal's structure and ground state.", "The gap in r²SCAN is typically 20 to 30% too narrow, by our tests."], "structure": {"cell": {"a": 4.391, "c": 6.829}, "sites": [["Li", "2a", 0, 0, 0], ["Si", "2b", 0, 0, 0.5], ["B", "2c", 0, 0.5, 0.25], ["O", "8g", 0.1552, 0.2719, 0.3719]], "relaxed_in": "r²SCAN", "starting_structure": "a calculated one from the Materials Project"}, "values": {"electron_frohlich_coupling": 1.87, "electron_polaron_binding_meV": 207, "electron_polaron_mass_m_e": 0.84, "hole_frohlich_coupling": 4.24, "hole_polaron_binding_meV": 486, "hole_polaron_mass_m_e": null, "mean_longitudinal_polar_phonon_meV": 108}, "ground_state": {"method": "r²SCAN", "program": "dft", "energy_above_hull_meV_per_atom": 0, "magnetic_order": "none"}, "notes_on_the_results": {"notes": ["ε∞ is 2.61 and ε₀ is 5.92, and 1/ε∞ − 1/ε₀, as a mean over directions, is 0.214. The longitudinal polar modes that screen most lie between 53 and 146 meV.", "Electrons, at Γ: the conductivity mass is 0.59, and α uses ⟨√m⟩² = 0.58. Summed over the polar modes, α is 1.87, and with a mean phonon of 108 meV the length √(ħ/2mω) is 7.8 Å. The polaron is bound by 207 meV, and its mass is 0.84.", "Holes, at the zone-boundary point k = (0.5, 0, 0.5): the conductivity mass is 3.5, and α uses ⟨√m⟩² = 2.9. Summed over the polar modes, α is 4.24, and with a mean phonon of 108 meV the length √(ħ/2mω) is 3.5 Å. The polaron is bound by 486 meV, and its mass is 11. With the band's anisotropy, the coupling adds to the polaron's mass, to first order, as α = 4.83 would in a round band. By direction and band, the masses run from about 1.6 to 7.9 or more, so one mass stands for them only roughly. So heavy a carrier, with so short a length, may really be a small polaron, which this model doesn't describe. Many carriers would lie further from the edge than the band was followed, so the conductivity mass and the polaron's mass are rough. The band is no ellipsoid, and by a rough estimate its warping could change the polaron's mass by over a fifth. So the polaron's mass counts as no value. Another valley at a point near k = (0.02, 0.11, 1), 0.10 eV further from the gap, is left out. By another interpolation of the bands, summed over the whole zone with any other valleys, the conductivity mass is about 4.0 instead.", "Each band within 0.12 eV of an edge is calculated out to 0.4 Å⁻¹ from it, and interpolated smoothly between the calculated directions. The conductivity mass is from the carriers' mean squared speed in those bands, by Boltzmann's weights. Their kT is set to two fifths of the phonons' energy, so that a parabolic band's current would be carried at that energy.", "For the coupling and the range of masses, a band is taken as a parabola in each direction, which understates α and the polaron's mass where it flattens further out. Where it doesn't reach the phonons' energy, the parabola is fitted where it comes nearest to that, and is rough. In the coupling, a split-off band counts by its Boltzmann factor at 300 K, or is left out if it's over 0.04 eV away and flat in some direction. A polaron's mass is the conductivity mass times the factor that Feynman's whole solution gives for the ellipsoid that best fits its band."]}, "run_times": {"this_property": ["r²SCAN DFPT Γ-point phonons, permittivity and Born charges with their ground state (7 atoms, 128 k-points, further k-points of its own for the field's response): 18 s on 4 vCPUs (AMD EPYC).", "r²SCAN single point with band energies, 5 runs (7 atoms, 128 k-points): from 5 s (bands at 49 k-points) to 10 s (bands at 189 k-points) on 4 vCPUs (AMD EPYC), summing to 31 s.", "r²SCAN single point with band energies, 7 runs (7 atoms, 128 k-points, bands at 15 k-points): 5 to 13 s each on 4 vCPUs (Intel Xeon), summing to 48 s.", "Together these used 6.5 vCPU-minutes."]}}